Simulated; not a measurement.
{"material": "amorphous As₂₀Ge₂₀Se₃₃Te₂₇", "nominal_atomic_percent": {"As": 20.0, "Ge": 20.0, "Se": 33.0, "Te": 27.0}, "how_its_cells_were_made": "A learned potential (a NEP) cooled 6 melts of about 100 atoms (starting temperature 1200 K) at 0.7 K/ps, under 0.3 GPa, and another, PET-MAD, annealed them. VASP, in r²SCAN+rVV10 without spin, then relaxed each glass's atoms and volume at 0 K. The melts were cooled under a load, which was chosen to bring six trial glasses near their measured densities. So fast a quench leaves more disorder than a real glass has, and the composition may really crystallise or unmix.", "cell": "Number 3 of 6. One cell's values scatter about the glass's.", "atoms_in_the_cell": {"As": 20, "Ge": 20, "Se": 33, "Te": 27}, "structure": {"method": "A learned potential's quench, last relaxed in r²SCAN+rVV10 by our DFT code.", "cubic_cell_side_angstrom": 14.682, "positions_angstrom": {"As": [[3.44, 5.8, 1.07], [2.36, 8.63, 13.15], [12.88, 4.71, 6.73], [5.72, 3.8, 7.83], [12.8, 3.0, 8.5], [2.78, 1.56, 7.36], [0.06, 6.23, 2.6], [13.99, 0.45, 0.67], [8.94, 13.52, 14.57], [11.57, 11.44, 4.17], [1.27, 3.82, 4.49], [4.2, 2.43, 0.08], [4.28, 1.18, 4.08], [5.1, 8.26, 2.94], [10.88, 6.06, 13.43], [1.14, 4.78, 0.87], [6.23, 12.54, 5.95], [0.93, 9.56, 6.7], [5.83, 10.38, 1.77], [10.91, 12.35, 8.17]], "Ge": [[14.28, 12.44, 10.99], [5.85, 0.75, 0.77], [8.73, 4.88, 7.46], [12.75, 9.84, 10.11], [11.83, 1.64, 0.98], [4.39, 9.99, 13.57], [11.42, 6.53, 9.78], [2.83, 13.48, 9.65], [9.78, 7.22, 2.31], [4.65, 9.42, 5.09], [12.68, 4.96, 2.96], [13.79, 10.23, 3.86], [9.32, 11.18, 2.92], [3.38, 1.8, 11.68], [2.1, 3.59, 8.7], [4.29, 10.11, 9.92], [11.74, 14.17, 12.77], [10.82, 1.83, 7.55], [12.04, 13.93, 4.04], [13.7, 7.58, 0.78]], "Se": [[10.04, 7.35, 11.56], [3.8, 11.29, 0.8], [4.53, 0.37, 10.13], [10.97, 10.69, 6.38], [13.54, 7.64, 9.65], [11.62, 4.21, 10.26], [2.91, 7.98, 1.97], [7.64, 1.95, 1.64], [13.35, 10.68, 12.28], [3.03, 8.36, 6.48], [3.66, 11.73, 8.26], [13.97, 11.47, 8.82], [4.47, 14.26, 2.35], [1.86, 12.66, 11.66], [13.3, 14.6, 11.05], [12.79, 13.17, 14.64], [14.0, 8.36, 5.3], [5.22, 11.3, 11.73], [9.45, 11.22, 0.57], [11.16, 7.94, 0.41], [10.91, 1.62, 13.45], [4.35, 11.78, 4.62], [6.31, 8.96, 14.53], [1.24, 14.62, 8.31], [9.51, 3.1, 6.04], [2.86, 0.67, 13.69], [11.22, 6.54, 4.04], [12.08, 4.02, 0.86], [1.03, 1.72, 5.71], [7.59, 4.17, 9.4], [8.54, 8.96, 3.41], [14.02, 6.97, 13.31], [1.49, 2.82, 2.26]], "Te": [[7.98, 13.19, 4.07], [5.37, 3.23, 12.5], [6.48, 13.68, 13.69], [3.73, 4.67, 5.0], [9.53, 0.78, 9.56], [6.92, 9.41, 6.53], [14.47, 14.19, 3.06], [12.35, 14.54, 6.58], [8.45, 13.36, 8.22], [6.67, 5.59, 6.09], [3.61, 6.33, 13.14], [6.11, 8.48, 8.96], [9.71, 12.71, 12.19], [4.04, 5.26, 9.18], [0.91, 11.65, 5.04], [8.31, 5.15, 1.78], [10.23, 10.16, 9.58], [10.07, 7.07, 7.65], [6.25, 0.56, 5.74], [5.52, 3.31, 3.23], [0.69, 5.35, 7.3], [10.18, 0.62, 2.8], [8.28, 5.69, 13.79], [14.26, 10.06, 1.32], [1.15, 2.94, 11.02], [2.22, 8.67, 10.54], [12.95, 3.04, 4.67]]}}, "density": {"method": "The volume that VASP's r²SCAN+rVV10 gave after the learned potential's quench.", "known_error": "It was about 4% under the measured density in 32 chalcogenide glasses and films.", "g_per_cm3": 4.72}, "thermal_conductivity": {"method": "Calculated by the harmonic theory of Allen and Feldman, in r²SCAN+rVV10 without spin, by our plane-wave PAW DFT code. That relaxed the cell's atoms again at its volume, to 0.003 eV/Å, and found its force constants by perturbation theory, at 300 eV and Γ. They were interpolated to 4×4×4 wavevectors, with the long-ranged forces of the Born charges. A mode's diffusivity sums its couplings to the others by the heat flux, and we gave that sum's delta function a Gaussian's standard deviation of 0.35 meV, which is four spacings of the lower half of the modes. The modes have Bose–Einstein statistics, and the structure is frozen at every temperature. Anharmonicity, the long free paths of sound waves, any electrons' heat and a film's interfaces are left out.", "known_error": "It usually reads low, and it failed its check on changes. For about 35 chalcogenide glasses and films at room temperature, it gave a median of about 0.75 of the measured value, and 0.6 to 1.15 for eight in ten. Most bulk selenides read about 0.7, as did Ge₂Sb₂Te₅, the best-measured film, while one laboratory's films and two Te-rich glasses mostly read high. It followed the changes among bulk Ge–Ga–Se glasses, but among like tellurides it did worse than assuming none. Other temperatures are unchecked, and many such glasses soften or crystallise below 600 K.", "at_300_k_w_per_m_k": 0.134, "along_x_y_and_z_at_300_k_w_per_m_k": [0.115, 0.142, 0.146], "by_temperature_w_per_m_k": {"100 K": 0.123, "150 K": 0.129, "200 K": 0.132, "250 K": 0.133, "300 K": 0.134, "400 K": 0.135, "500 K": 0.135, "600 K": 0.136}}, "dielectric_response": {"method": "Perturbation theory in r²SCAN+rVV10 by our DFT code, on one shifted k-point, with the ions' part from the harmonic modes at Γ. One soft mode can dominate that part in a cell.", "known_error": "These weren't checked against measurements, and defect levels in a quenched cell's gap can inflate them. In 99 chalcogenide cells the electronic constant was a median 6% above that of a method in VASP, and the static one 9%. In this cell, the program warned that the k-points may be too few for this response.", "electronic_dielectric_constant": 9.82, "static_dielectric_constant": 14.9, "mean_born_charges_e": {"As": 1.12, "Ge": 2.27, "Se": -1.48, "Te": -0.7}}, "run_times": ["r²SCAN+rVV10 relaxation, perturbation theory with a field and Allen–Feldman sums in our DFT code (100 atoms): 1,152 s on 16 vCPUs (AMD EPYC)."]}